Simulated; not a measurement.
{"what": "Modifying a surface, as before an etch: added HF, on a rearranged form of bare β-Ga₂O₃(010)", "coverage": "4 HF molecules in the cell, which is 2.9 per nm², or 2 for each (1×1) cell of the unreconstructed face", "series": "The coverage changes, through 1, 4, 7, 10, 14 and 21 in the cell.", "method": "Plane-wave PAW DFT in our DFT code, with a smooth cutoff centred on 570 eV, a Γ-centred 2×2 mesh, a dipole correction, and Gaussian smearing of 0.02 eV, extrapolated to zero. Slabs and gases were relaxed in r²SCAN+rVV10. RPBE, rev-vdW-DF2 and HSE06 are single points on the r²SCAN+rVV10 structures and lattice, and of those only rev-vdW-DF2 has dispersion. The cell keeps the untreated lattice, so a modified layer can be strained. Energies have no zero-point, thermal or spin–orbit terms, and none is a barrier. Each slab's energy had a search for lower electronic states, spin-polarised ones included (a lighter one in HSE06). Each gas is the lowest of a few shapes, in each functional's own lowest spin, which needn't be the measured ground state.", "starting_surface": "Ga₄₈O₇₂, over 137.4 Å². The slab was cut from the bulk crystal, with 6 planes, of which the lowest 2 are held. Its back is bare and relaxed. All that, and any count in its name, describes the surface as it was first made. A further search with nothing added, on learned potentials and then in DFT, found a rearranged form, which is the start here. Its energy against the first, in eV a cell, is -1.19 in r²SCAN+rVV10, -2.11 in RPBE and -1.30 in rev-vdW-DF2. Back bonds broken: 10 Ga–O. New ones: 14 Ga–O. Atoms other than H, N, O, S and halogens that lie over 1.2 Å from the first places that they best match: 4 Ga (up to 4.7 Å). Its top, from which heights count, lies 1.4 Å above the first form's. A real surface needn't have this form.", "search": "Basin hopping with short anneals, on the learned potentials PET-MAD-XS and PET-MAD-S (1.6), which have no spin, tried 10,268 structures, with the added atoms on the surface, in its bonds and beneath it. From the lowest, 200 more were tried on another learned potential. The lowest from a search that began on the surface as it was first made was a start and a candidate too. The lowest structures with other added elements were also tried here, first on a learned potential. The surface's own atoms could move, but none was added or lost. A structure didn't count if a molecule had come off (but for a hydride that hydrogen bonds hold), if two like added atoms had bonded, if one lay among the held atoms, or if it stood over 6 Å above the starting top. DFT calculated 21 of them and relaxed 20, with PET-MAD-S choosing the optimiser's steps. The lowest in this cell needn't be the real surface's form, nor one that it can reach.", "known_errors": "This surface's values haven't been checked against measurements. On elemental metals, r²SCAN+rVV10 overbound 14 measured adatoms by a mean 12% of their bonds (0.41 eV), and RPBE erred by 5%. Against nine measured enthalpies of reactions among main-group gases, the bare electronic energies were off by a mean 2% (0.16 eV) in r²SCAN+rVV10, 8% in RPBE, 5% in rev-vdW-DF2 and 2% in HSE06. Against four of tungsten's fluorides, which also lack spin–orbit coupling, r²SCAN+rVV10 overbound by a mean 7% (0.9 eV). Removal energies haven't been checked against measurements, and aren't etch rates. They can jump by several eV between coverages, with how well the hole heals. Of about 1,600 whose remaining atoms another calculation also reached, a fifth were over 10% lower with the rest in its lowest known form. RPBE's removal energies can be far below the others'. In one test each on Si, TiN and HfO₂, relaxing the slabs in RPBE at its own volume raised them by 1, 5 and 19% (up to 0.65 eV), which closed under a fifth of that difference. A second search, twice as hard and from another seed, ended over 0.05 eV a cell above or below the first in 3 of 78 plain overlayers, and in 33 of 76 rebuilt layers. Those 33 differed by a median 3% of the mean reaction energy (0.04 eV), and four by over 10%. On the same structures and one k-point, VASP differed from our DFT code by a mean 0.7% in both 173 reaction energies (0.01 eV) and 100 removal energies (0.03 eV). Lower structures can still have been missed. A rebuilt layer's shift of levels depends on the structure that its search ended in, which all the methods share. In 76 such layers a second search moved it by a mean 22% (0.24 eV) in r²SCAN+rVV10, and by up to 2 eV, with a change of sign. It moved 78 plain overlayers' shifts by a mean 4%, and seven of those by 0.05 to 0.5 eV.", "lowest_structure_in_r²SCAN+rVV10": "Back bonds broken in the cell: 4. Added atoms that lie beneath a neighbour, other than H on N, O or a halogen: 0. Still whole: 0 of the 4 HF.", "reaction_energies_eV (negative is downhill)": [{"reaction": "HF(g) → HF(surface, split or whole)", "mean_from_the_starting_surface": {"r²SCAN+rVV10": -2.29, "RPBE": -1.46, "rev-vdW-DF2": -1.92, "HSE06": -2.0}, "methods_on_its_sign": "they agree", "mean_from_1_to_4_in_the_cell": {"r²SCAN+rVV10": -2.21, "RPBE": -1.42, "rev-vdW-DF2": -1.85, "HSE06": -1.92}}], "taking_off_an_atom": {"about": "The energy to take one atom of the surface into the gas, alone or with ligands from within 5 Å. PET-MAD-S ranked up to 12 unlike atoms that have enough within that reach, mostly with only their own and the nearest others, and DFT relaxed what the easiest of those left behind. That had no further search, so each value is an upper bound on its reaction's energy in this cell. A lone atom was taken from a modified site. Bonds and moves are net changes, since a like atom can drop into the hole. Only these products were tried.", "from_this_surface": [{"leaves_as": "GaF₃(g)", "its_unpaired_electrons_in_r²SCAN+rVV10": 0, "energy_eV": {"r²SCAN+rVV10": 5.75, "RPBE": 3.19, "rev-vdW-DF2": 4.8, "HSE06": 4.65}, "methods_on_the_sign": "they agree", "bonds_cut": {"Ga–O": 3, "Ga–F": 3}, "net_bonds_gained_by_the_rest": {"Ga–O": 1}, "its_ligands": "It had 1 of its 3 ligands, and took 2 from other atoms.", "atoms_tried": 4, "largest_move_of_the_rest_Å": 1.71}, {"leaves_as": "H₂O(g)", "its_unpaired_electrons_in_r²SCAN+rVV10": 0, "energy_eV": {"r²SCAN+rVV10": 2.47, "RPBE": 1.55, "rev-vdW-DF2": 2.12, "HSE06": 2.11}, "methods_on_the_sign": "they agree", "bonds_cut": {"Ga–O": 3, "O–H": 2}, "net_bonds_gained_by_the_rest": {"Ga–O": 1}, "its_ligands": "It had none of its 2 ligands, and took 2 from other atoms.", "atoms_tried": 10, "largest_move_of_the_rest_Å": 1.43}]}, "the_modified_layer": {"about": "All in r²SCAN+rVV10, as means over each group. For the surface's own atoms, two numbers are the values before and after the modification. Bonds are judged by distance. A back bond joins two of the starting surface's atoms, other than H and terminal groups, and counts as broken once it's 25% longer or another atom has gone into it. ICOHP (more negative for a stronger covalent bond, and not a bond energy) and the bond order ICOBI come from our DFT code's own, still provisional projection, and compare only between bonds of the same elements. Bader's charges are left out where their basins are in doubt. Löwdin's depend on the projection, and show only trends.", "added_atoms": [{"atoms": "2 F, bonded to 1 Ga", "height_over_those_Å": 1.55, "Bader_charge_e": -0.77, "Löwdin_charge_e": -0.53, "F–Ga": {"length_Å": 1.796, "range_Å": [1.77, 1.82], "ICOHP_eV": -6.53, "ICOBI": 0.59}}, {"atoms": "2 F, bonded to 2 Ga", "height_over_those_Å": 0.63, "Bader_charge_e": -0.78, "Löwdin_charge_e": -0.45, "F–Ga": {"length_Å": 1.945, "range_Å": [1.89, 1.99], "ICOHP_eV": -4.39, "ICOBI": 0.38}}, {"atoms": "4 H, bonded to 1 O", "height_over_those_Å": 0.48, "Bader_charge_e": 0.63, "Löwdin_charge_e": 0.42, "H–O": {"length_Å": 0.98, "range_Å": [0.96, 1.03], "ICOHP_eV": -8.99, "ICOBI": 0.75}}], "lowest_and_highest_added_atom_over_the_starting_top_Å": [-1.58, 1.61], "mean_distance_to_the_nearest_like_added_atom_Å": {"F": 4.78, "H": 3.87}, "the_surface's_atoms": [{"atoms": "6 Ga, bonded to 1 F of the added atoms", "rise_Å": 0.13, "Bader_charge_e": [1.95, 2.03], "change_of_Löwdin_charge_e": 0.04, "back_bonds_an_atom": {"before": 4.8, "kept": 4.2, "broken": 0.7}, "kept_back_bonds": {"to": "O", "length_Å": [1.923, 1.961], "ICOHP_eV": [-5.1, -4.8], "ICOBI": [0.54, 0.491]}}, {"atoms": "4 O, bonded to 1 H of the added atoms", "rise_Å": -0.01, "Bader_charge_e": [-1.24, -1.27], "change_of_Löwdin_charge_e": 0.06, "back_bonds_an_atom": {"before": 2.2, "kept": 2.0, "broken": 0.2}, "kept_back_bonds": {"to": "Ga", "length_Å": [1.831, 1.921], "ICOHP_eV": [-6.64, -5.06], "ICOBI": [0.758, 0.519]}}], "broken_back_bonds_in_the_cell": 4}, "levels_eV": {"about": "The edges are the highest filled and lowest empty levels on the mesh, from the vacuum over the top face. The whole slab's are often states of its untreated back, so the upper half's take only levels with a third or more of their weight above about the starting slab's middle, and can jump by 1 eV or more as a level crosses that share. They are a thin slab's, which may be surface states, and aren't the bulk's ionisation energy or electron affinity.", "edges": {"r²SCAN+rVV10": {"before": {"whole_slab": [-7.34, -5.38], "upper_half": [-7.34, -4.66]}, "after": {"whole_slab": [-6.12, -4.11], "upper_half": [-7.11, -4.11]}}, "HSE06": {"before": {"whole_slab": [-8.12, -5.04], "upper_half": [-8.12, -4.31]}, "after": {"whole_slab": [-6.92, -3.74], "upper_half": [-7.92, -3.74]}}}, "rise_of_the_vacuum_level_over_the_held_atoms'_potential": {"r²SCAN+rVV10": -1.35, "RPBE": -1.28, "rev-vdW-DF2": -1.28, "HSE06": -1.38}}, "other_structures": {"others_that_r²SCAN+rVV10_relaxed_to_within_0.01_to_0.2_eV_a_cell": 5, "some_with_other_sites_or_bonds (which needn't be the next lowest)": [{"r²SCAN+rVV10_energy_above_this_one_eV_a_cell": 0.14, "added_atoms": "4 H bonded to 1 O; 3 F bonded to 2 Ga; 1 F bonded to 1 Ga. Broken bonds of the surface's own: 6."}, {"r²SCAN+rVV10_energy_above_this_one_eV_a_cell": 0.46, "added_atoms": "4 F bonded to 1 Ga; 4 H bonded to 1 O. Broken bonds of the surface's own: 0."}]}, "structure": {"about": "Relaxed in r²SCAN+rVV10, in Cartesian Å, and without its 62 deepest atoms.", "cell": [[11.595, 0.0, 0.0], [-2.913, 11.854, 0.0], [0.0, 0.0, 27.0]], "added": ["F 4.15 6.01 12.76", "H 3.99 3.78 11.91", "H 4.81 8.46 11.87", "H 10.63 3.51 11.16", "H 1.75 5.98 10.04", "F -0.11 2.20 9.60", "F 8.98 9.82 9.60", "F 5.52 2.00 9.58"], "others": ["O -1.25 7.68 11.19", "O 9.85 4.09 11.14", "O 4.55 8.07 11.03", "O 4.12 4.09 11.01", "Ga 4.23 6.08 11.00", "Ga -1.30 5.96 10.67", "O 2.73 6.27 9.88", "O 0.27 5.59 9.84", "Ga -1.03 8.75 9.78", "O 2.62 1.71 9.76", "O 5.64 6.18 9.76", "O 8.72 5.73 9.68", "O 0.26 10.07 9.65", "O 6.18 10.08 9.64", "O 8.34 1.85 9.63", "Ga 3.89 2.97 9.57", "Ga 8.88 3.72 9.51", "Ga 5.63 8.22 9.51", "Ga 8.73 0.05 9.27", "Ga -0.05 11.84 9.25", "Ga 5.84 5.03 8.34", "O 7.28 3.85 8.34", "O 7.16 8.05 8.31", "Ga 8.62 6.88 8.27", "Ga 1.10 1.96 8.27", "Ga 0.08 4.76 8.25", "Ga 7.55 9.98 8.25", "Ga 2.84 7.08 8.23", "Ga 6.97 1.91 8.22", "O 4.31 11.84 8.19", "O -1.41 7.87 8.17", "O 4.30 4.00 8.14", "O 10.17 0.02 8.12", "O 1.42 0.07 8.12", "O 1.41 11.79 8.11", "O 1.30 8.05 8.09", "O 4.41 8.05 8.09", "O 1.61 3.77 8.07", "O 10.02 3.91 8.04", "Ga 1.42 9.90 8.00", "O 2.86 5.97 6.76", "O 5.86 5.97 6.75", "O 0.04 5.86 6.74", "O 8.58 5.94 6.70", "O 5.88 1.96 6.68", "O 8.58 9.87 6.67", "Ga -0.13 7.76 6.67", "Ga 2.96 4.03 6.66", "Ga 4.34 10.80 6.66", "O 2.75 9.89 6.65", "O 8.53 2.09 6.64", "O 0.09 1.99 6.64", "O 5.90 9.79 6.63", "Ga 10.11 1.09 6.62", "O 0.04 9.79 6.61", "Ga -1.49 10.86 6.61", "O 2.82 2.06 6.60", "Ga 4.32 1.02 6.59"]}, "run_times": ["r²SCAN+rVV10 relaxation of the starting surface in our DFT code, with other functionals' single points, 2 runs (120 atoms): 892 to 924 s each on 16 vCPUs (AMD EPYC, Intel Xeon 6975P-C).", "r²SCAN+rVV10 relaxations of a gas in our DFT code, with other functionals' single points, 3 runs (2 to 4 atoms): 88 to 1,851 s each on 8 vCPUs (AMD EPYC, Intel Xeon).", "relaxations with the treatment undone, on the learned potential PET-MAD-S (1.6): 38 s on 16 vCPUs (AMD EPYC).", "HSE06 single points in our DFT code, from r²SCAN+rVV10's states, 2 runs (120 to 128 atoms): 2,570 to 5,552 s each on 32 vCPUs (AMD EPYC 9755, Intel Xeon).", "basin hopping on the learned potentials PET-MAD-XS and PET-MAD-S (1.6), 2 runs (128 atoms): 2,555 to 2,864 s each on 16 vCPUs (AMD EPYC).", "random changes to structures, with no calculation: 10 s on 4 vCPUs (Intel Xeon).", "relaxations with a learned potential, and not DFT, 2 runs (128 atoms): 2 to 40 s each on one shared H100.", "r²SCAN+rVV10 relaxations of a coverage's candidates in our DFT code, with other functionals' single points (128 atoms): 3,801 s on 16 vCPUs (AMD EPYC).", "r²SCAN+rVV10 relaxations of the surfaces that products leave behind, in our DFT code, with other functionals' single points (125 atoms): 1,590 s on 16 vCPUs (Intel Xeon)."]}